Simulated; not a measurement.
{"material": "monolayer h-BN on Sb(01-12)", "family": "monolayer boron nitride on conductors", "design": {"channel": "h-BN", "contact": "Sb", "face": "(01-12)"}, "system": "monolayer h-BN on Sb(01-12)", "channel": "h-BN", "contact": "Sb", "contact_structure": "arsenic type", "contact_face": "(01-12)", "method": "One unstrained sheet on a slab of the contact, relaxed in r²SCAN+rVV10 by our DFT code, with 0.1 eV of Gaussian smearing, from a structure that the learned potential PET-MAD had chosen and relaxed. The free sheet's HSE06 band edges, with spin–orbit shifts from r²SCAN in VASP, are placed by the electrostatic potential at the sheet's innermost atoms. The values are the cells' weighted mean.", "check_against_measurements": {"summary": "Against published spectra on nine clean conductors (graphite, and faces of Cu, Ni, Pt, Ir, Rh and Ru, such as those of Fernandez et al.), the hole barriers were all too low, by 0.49 eV on average. The change from one contact to another was 0.40 eV off (root mean square), against 0.93 for predicting no change, or 0.39 against 0.52 without Ni. Rh counts at the upper of its two bands, and Ru at an upper band that was read by eye from a figure of Brugger et al. (2008). With the value that they state, the change is 1.14 eV off, against 1.44. A tenth measured contact gave no result. The other properties, the metallic compounds and the layered conductors but graphite weren't compared. These figures are from single relaxations, with no second start close to the contact.", "properties": {"hole barrier": {"bar": "missed, with an error in a change of 1.14 eV if Ru counts at its source's own value, against a bar of 0.40 and 1.44 for predicting no change, though the least resolved change rests on the 0.40 eV that its upper band gives", "least_change_taken_as_resolved": "0.4 eV"}}}, "limits": "This is an ideal, clean and static contact to an undoped sheet, unlike a metal that is evaporated straight onto one. The free sheet's edges are moved rigidly, which leaves out the contact's screening of the gap and the mixing of their states. Barriers read from transistors can be far lower. Only pure Fe, Co and Ni have spin, and no charge density wave is looked for, though a contact's free top layer can relax into one. The sheet can shift one thin slab's work function by up to about 0.3 eV.", "caution": "Some of these results are doubtful; see the notes after them.", "definitions": "The electron barrier is the sheet's conduction edge less the Fermi level, and the hole barrier the Fermi level less its valence edge. The spacing is between the two facing planes of atoms. The work of separation parts the two without letting either relax.", "free_sheet": {"structure": "honeycomb", "lattice_A": [2.499, 2.499], "ionisation_energy_eV": 6.576, "electron_affinity_eV": 0.955}, "values": {"electron_barrier_eV": 2.988, "hole_barrier_eV": 2.633, "work_function_of_slab_underside_eV": 4.276, "vacuum_level_change_on_adding_sheet_eV": -0.272, "rigid_work_of_separation_J_per_m2": 0.283, "spacing_between_outer_planes_A": 3.644}, "cells": [{"contact_thickness": "8 planes", "contact_strains": [0.0004, -0.0071], "area_A2": 97.38, "weight": 0.5, "values": {"electron_barrier_eV": 2.976, "hole_barrier_eV": 2.645, "work_function_of_slab_underside_eV": 4.264, "vacuum_level_change_on_adding_sheet_eV": -0.273, "rigid_work_of_separation_J_per_m2": 0.282, "spacing_between_outer_planes_A": 3.645}, "largest_force_eV_per_A": 0.026, "structure_from_learned_potential": {"cell_A": [[0.0, 4.329, 0.0], [-22.495, 0.0, 0.0], [0.0, 0.0, 26.714]], "symbols": ["B", "N", "B", "N", "B", "N", "B", "N", "B", "N", "B", "N", "B", "N", "B", "N", "B", "N", "B", "N", "B", "N", "B", "N", "B", "N", "B", "N", "B", "N", "B", "N", "B", "N", "B", "N", "Sb", "Sb", "Sb", "Sb", "Sb", "Sb", "Sb", "Sb", "Sb", "Sb", "Sb", "Sb", "Sb", "Sb", "Sb", "Sb", "Sb", "Sb", "Sb", "Sb", "Sb", "Sb", "Sb", "Sb", "Sb", "Sb", "Sb", "Sb", "Sb", "Sb", "Sb", "Sb", "Sb", "Sb", "Sb", "Sb", "Sb", "Sb", "Sb", "Sb"], "positions_A": [[-20.784, 3.551, 19.697], [-20.784, 4.994, 19.694], [-22.034, 5.715, 19.704], [-22.034, 7.159, 19.698], [-18.285, 3.549, 19.706], [-18.285, 4.993, 19.711], [-19.534, 5.715, 19.698], [-19.534, 7.158, 19.698], [-15.785, 3.551, 19.698], [-15.785, 4.994, 19.696], [-17.035, 5.714, 19.705], [-17.035, 7.158, 19.701], [-13.287, 3.549, 19.702], [-13.286, 4.993, 19.702], [-14.537, 5.715, 19.696], [-14.536, 7.158, 19.695], [-10.786, 3.551, 19.695], [-10.786, 4.993, 19.693], [-12.036, 5.714, 19.702], [-12.036, 7.158, 19.702], [-8.288, 3.55, 19.704], [-8.288, 4.994, 19.701], [-9.538, 5.716, 19.697], [-9.537, 7.158, 19.695], [-5.788, 3.551, 19.7], [-5.788, 4.994, 19.7], [-7.037, 5.714, 19.707], [-7.038, 7.158, 19.711], [-3.288, 3.551, 19.703], [-3.288, 4.994, 19.699], [-4.538, 5.716, 19.699], [-4.538, 7.159, 19.694], [-0.789, 3.55, 19.708], [-0.789, 4.994, 19.714], [-2.038, 5.715, 19.708], [-2.039, 7.158, 19.71], [-18.186, 0.0, 16.141], [-13.682, 0.002, 16.143], [-9.179, -0.002, 16.143], [-4.683, -0.006, 16.139], [-0.188, -0.004, 16.139], [-2.748, 2.16, 16.137], [-20.748, 2.162, 16.134], [-16.25, 2.165, 16.139], [-11.744, 2.168, 16.138], [-7.243, 2.165, 16.136], [-15.944, 2.165, 13.272], [-11.445, 2.165, 13.272], [-6.946, 2.165, 13.272], [-2.447, 2.165, 13.272], [-20.443, 2.165, 13.272], [-0.512, 0.0, 13.271], [-18.508, 0.0, 13.271], [-14.008, 0.0, 13.271], [-9.51, 0.0, 13.271], [-5.011, 0.0, 13.271], [-13.892, 0.0, 9.863], [-9.393, 0.0, 9.863], [-4.894, 0.0, 9.863], [-0.395, 0.0, 9.863], [-18.391, 0.0, 9.863], [-20.955, 2.165, 9.852], [-16.456, 2.165, 9.852], [-11.957, 2.165, 9.852], [-7.458, 2.165, 9.852], [-2.959, 2.165, 9.852], [-11.84, 2.165, 7.0], [-7.342, 2.165, 7.0], [-2.842, 2.165, 7.0], [-20.838, 2.165, 7.0], [-16.339, 2.165, 7.0], [-18.903, 0.0, 7.002], [-14.404, 0.0, 7.002], [-9.905, 0.0, 7.002], [-5.406, 0.0, 7.002], [-0.907, 0.0, 7.002]]}, "structure_after_dft": {"cell_A": [[0.0, 4.329, 0.0], [-22.495, 0.0, 0.0], [0.0, 0.0, 26.714]], "symbols": ["B", "N", "B", "N", "B", "N", "B", "N", "B", "N", "B", "N", "B", "N", "B", "N", "B", "N", "B", "N", "B", "N", "B", "N", "B", "N", "B", "N", "B", "N", "B", "N", "B", "N", "B", "N", "Sb", "Sb", "Sb", "Sb", "Sb", "Sb", "Sb", "Sb", "Sb", "Sb", "Sb", "Sb", "Sb", "Sb", "Sb", "Sb", "Sb", "Sb", "Sb", "Sb", "Sb", "Sb", "Sb", "Sb", "Sb", "Sb", "Sb", "Sb", "Sb", "Sb", "Sb", "Sb", "Sb", "Sb", "Sb", "Sb", "Sb", "Sb", "Sb", "Sb"], "positions_A": [[-20.783, 3.557, 19.741], [-20.784, 5.0, 19.741], [-22.034, 5.722, 19.748], [-22.033, 7.165, 19.748], [-18.284, 3.557, 19.746], [-18.284, 5.0, 19.755], [-19.534, 5.722, 19.743], [-19.534, 7.165, 19.745], [-15.785, 3.556, 19.732], [-15.785, 4.999, 19.732], [-17.034, 5.721, 19.742], [-17.035, 7.164, 19.744], [-13.286, 3.556, 19.74], [-13.285, 5.0, 19.748], [-14.535, 5.721, 19.733], [-14.535, 7.164, 19.734], [-10.786, 3.556, 19.732], [-10.787, 4.999, 19.733], [-12.036, 5.72, 19.74], [-12.036, 7.164, 19.743], [-8.287, 3.556, 19.742], [-8.287, 5.0, 19.747], [-9.537, 5.721, 19.733], [-9.536, 7.164, 19.733], [-5.788, 3.557, 19.746], [-5.788, 5.0, 19.752], [-7.037, 5.721, 19.748], [-7.037, 7.165, 19.752], [-3.288, 3.557, 19.748], [-3.288, 5.0, 19.749], [-4.538, 5.722, 19.746], [-4.538, 7.164, 19.746], [-0.788, 3.557, 19.751], [-0.788, 5.001, 19.759], [-2.038, 5.722, 19.751], [-2.038, 7.165, 19.755], [-18.178, 0.002, 16.098], [-13.674, 0.006, 16.1], [-9.172, 0.001, 16.1], [-4.675, -0.003, 16.099], [-0.181, -0.003, 16.097], [-2.793, 2.161, 16.054], [-20.793, 2.162, 16.056], [-16.294, 2.167, 16.058], [-11.79, 2.171, 16.058], [-7.288, 2.166, 16.054], [-15.944, 2.165, 13.158], [-11.445, 2.165, 13.158], [-6.946, 2.165, 13.158], [-2.447, 2.165, 13.158], [-20.443, 2.165, 13.158], [-0.512, 0.0, 13.177], [-18.508, 0.0, 13.177], [-14.008, 0.0, 13.177], [-9.51, 0.0, 13.177], [-5.011, 0.0, 13.177], [-13.892, 0.0, 9.931], [-9.393, 0.0, 9.931], [-4.894, 0.0, 9.931], [-0.395, 0.0, 9.931], [-18.391, 0.0, 9.931], [-20.955, 2.165, 9.894], [-16.456, 2.165, 9.894], [-11.957, 2.165, 9.894], [-7.458, 2.165, 9.894], [-2.959, 2.165, 9.894], [-11.84, 2.165, 6.991], [-7.342, 2.165, 6.991], [-2.842, 2.165, 6.991], [-20.838, 2.165, 6.991], [-16.339, 2.165, 6.991], [-18.903, 0.0, 7.01], [-14.404, 0.0, 7.01], [-9.905, 0.0, 7.01], [-5.406, 0.0, 7.01], [-0.907, 0.0, 7.01]]}}, {"contact_thickness": "10 planes", "contact_strains": [0.0004, -0.0071], "area_A2": 97.38, "weight": 0.5, "values": {"electron_barrier_eV": 2.999, "hole_barrier_eV": 2.621, "work_function_of_slab_underside_eV": 4.289, "vacuum_level_change_on_adding_sheet_eV": -0.271, "rigid_work_of_separation_J_per_m2": 0.284, "spacing_between_outer_planes_A": 3.644}, "largest_force_eV_per_A": 0.024, "structure_from_learned_potential": {"cell_A": [[0.0, 4.329, 0.0], [-22.495, 0.0, 0.0], [0.0, 0.0, 29.862]], "symbols": ["B", "N", "B", "N", "B", "N", "B", "N", "B", "N", "B", "N", "B", "N", "B", "N", "B", "N", "B", "N", "B", "N", "B", "N", "B", "N", "B", "N", "B", "N", "B", "N", "B", "N", "B", "N", "Sb", "Sb", "Sb", "Sb", "Sb", "Sb", "Sb", "Sb", "Sb", "Sb", "Sb", "Sb", "Sb", "Sb", "Sb", "Sb", "Sb", "Sb", "Sb", "Sb", "Sb", "Sb", "Sb", "Sb", "Sb", "Sb", "Sb", "Sb", "Sb", "Sb", "Sb", "Sb", "Sb", "Sb", "Sb", "Sb", "Sb", "Sb", "Sb", "Sb", "Sb", "Sb", "Sb", "Sb", "Sb", "Sb", "Sb", "Sb", "Sb", "Sb"], "positions_A": [[-20.336, -0.794, 22.836], [-20.337, 0.649, 22.835], [-21.587, 1.369, 22.846], [-21.586, 2.813, 22.845], [-17.838, -0.795, 22.844], [-17.838, 0.649, 22.848], [-19.088, 1.371, 22.836], [-19.088, 2.813, 22.834], [-15.338, -0.794, 22.837], [-15.338, 0.649, 22.837], [-16.588, 1.369, 22.845], [-16.587, 2.813, 22.845], [-12.839, -0.795, 22.848], [-12.839, 0.649, 22.85], [-14.089, 1.371, 22.841], [-14.089, 2.814, 22.839], [-10.339, -0.795, 22.841], [-10.339, 0.648, 22.843], [-11.588, 1.369, 22.85], [-11.589, 2.812, 22.853], [-7.84, -0.795, 22.85], [-7.84, 0.648, 22.85], [-9.09, 1.37, 22.843], [-9.09, 2.813, 22.839], [-5.341, -0.796, 22.856], [-5.34, 0.648, 22.862], [-6.59, 1.369, 22.858], [-6.59, 2.812, 22.861], [-2.841, -0.795, 22.838], [-2.841, 0.648, 22.836], [-4.09, 1.37, 22.848], [-4.09, 2.813, 22.845], [-0.342, -0.796, 22.849], [-0.342, 0.648, 22.856], [-1.591, 1.369, 22.84], [-1.591, 2.812, 22.84], [-18.168, 0.002, 19.252], [-13.668, -0.0, 19.257], [-9.169, -0.003, 19.25], [-4.671, -0.003, 19.254], [-0.171, -0.0, 19.253], [-2.768, 2.162, 19.224], [-20.762, 2.164, 19.231], [-16.261, 2.168, 19.228], [-11.764, 2.166, 19.228], [-7.265, 2.163, 19.228], [-15.944, 2.165, 16.302], [-11.445, 2.165, 16.302], [-6.946, 2.165, 16.302], [-2.447, 2.165, 16.302], [-20.443, 2.165, 16.302], [-0.512, 0.0, 16.303], [-18.508, 0.0, 16.303], [-14.008, 0.0, 16.303], [-9.51, 0.0, 16.303], [-5.011, 0.0, 16.303], [-13.892, 0.0, 13.154], [-9.393, 0.0, 13.154], [-4.894, 0.0, 13.154], [-0.395, 0.0, 13.154], [-18.391, 0.0, 13.154], [-20.955, 2.165, 13.102], [-16.456, 2.165, 13.102], [-11.957, 2.165, 13.102], [-7.458, 2.165, 13.102], [-2.959, 2.165, 13.102], [-11.84, 2.165, 9.965], [-7.342, 2.165, 9.965], [-2.842, 2.165, 9.965], [-20.838, 2.165, 9.965], [-16.339, 2.165, 9.965], [-18.903, 0.0, 9.966], [-14.404, 0.0, 9.966], [-9.905, 0.0, 9.966], [-5.406, 0.0, 9.966], [-0.907, 0.0, 9.966], [-9.789, 0.0, 7.042], [-5.29, 0.0, 7.042], [-0.791, 0.0, 7.042], [-18.787, 0.0, 7.042], [-14.288, 0.0, 7.042], [-16.851, 2.165, 7.0], [-12.352, 2.165, 7.0], [-7.853, 2.165, 7.0], [-3.354, 2.165, 7.0], [-21.35, 2.165, 7.0]]}, "structure_after_dft": {"cell_A": [[0.0, 4.329, 0.0], [-22.495, 0.0, 0.0], [0.0, 0.0, 29.862]], "symbols": ["B", "N", "B", "N", "B", "N", "B", "N", "B", "N", "B", "N", "B", "N", "B", "N", "B", "N", "B", "N", "B", "N", "B", "N", "B", "N", "B", "N", "B", "N", "B", "N", "B", "N", "B", "N", "Sb", "Sb", "Sb", "Sb", "Sb", "Sb", "Sb", "Sb", "Sb", "Sb", "Sb", "Sb", "Sb", "Sb", "Sb", "Sb", "Sb", "Sb", "Sb", "Sb", "Sb", "Sb", "Sb", "Sb", "Sb", "Sb", "Sb", "Sb", "Sb", "Sb", "Sb", "Sb", "Sb", "Sb", "Sb", "Sb", "Sb", "Sb", "Sb", "Sb", "Sb", "Sb", "Sb", "Sb", "Sb", "Sb", "Sb", "Sb", "Sb", "Sb"], "positions_A": [[-20.335, -0.794, 22.846], [-20.336, 0.649, 22.847], [-21.585, 1.371, 22.859], [-21.585, 2.814, 22.863], [-17.837, -0.794, 22.852], [-17.836, 0.649, 22.861], [-19.086, 1.37, 22.846], [-19.086, 2.813, 22.846], [-15.337, -0.794, 22.845], [-15.337, 0.648, 22.847], [-16.586, 1.37, 22.852], [-16.587, 2.813, 22.857], [-12.838, -0.794, 22.861], [-12.837, 0.649, 22.867], [-14.088, 1.37, 22.848], [-14.087, 2.813, 22.849], [-10.338, -0.794, 22.864], [-10.339, 0.649, 22.871], [-11.588, 1.37, 22.867], [-11.588, 2.814, 22.874], [-7.838, -0.794, 22.86], [-7.839, 0.649, 22.863], [-9.089, 1.37, 22.86], [-9.088, 2.813, 22.861], [-5.339, -0.793, 22.863], [-5.339, 0.65, 22.873], [-6.589, 1.371, 22.864], [-6.589, 2.814, 22.869], [-2.839, -0.794, 22.856], [-2.839, 0.649, 22.856], [-4.09, 1.371, 22.86], [-4.089, 2.814, 22.861], [-0.34, -0.794, 22.863], [-0.34, 0.65, 22.875], [-1.59, 1.371, 22.86], [-1.589, 2.814, 22.864], [-18.169, 0.002, 19.217], [-13.667, 0.0, 19.218], [-9.168, -0.003, 19.216], [-4.674, -0.006, 19.212], [-0.176, -0.004, 19.212], [-2.796, 2.159, 19.178], [-20.792, 2.162, 19.18], [-16.289, 2.167, 19.178], [-11.788, 2.164, 19.175], [-7.291, 2.161, 19.175], [-15.944, 2.165, 16.264], [-11.445, 2.165, 16.264], [-6.946, 2.165, 16.264], [-2.447, 2.165, 16.264], [-20.443, 2.165, 16.264], [-0.512, 0.0, 16.274], [-18.508, 0.0, 16.274], [-14.008, 0.0, 16.274], [-9.51, 0.0, 16.274], [-5.011, 0.0, 16.274], [-13.892, 0.0, 13.155], [-9.393, 0.0, 13.155], [-4.894, 0.0, 13.155], [-0.395, 0.0, 13.155], [-18.391, 0.0, 13.155], [-20.955, 2.165, 13.085], [-16.456, 2.165, 13.085], [-11.957, 2.165, 13.085], [-7.458, 2.165, 13.085], [-2.959, 2.165, 13.085], [-11.84, 2.165, 9.96], [-7.342, 2.165, 9.96], [-2.842, 2.165, 9.96], [-20.838, 2.165, 9.96], [-16.339, 2.165, 9.96], [-18.903, 0.0, 9.979], [-14.404, 0.0, 9.979], [-9.905, 0.0, 9.979], [-5.406, 0.0, 9.979], [-0.907, 0.0, 9.979], [-9.789, 0.0, 7.074], [-5.29, 0.0, 7.074], [-0.791, 0.0, 7.074], [-18.787, 0.0, 7.074], [-14.288, 0.0, 7.074], [-16.851, 2.165, 7.012], [-12.352, 2.165, 7.012], [-7.853, 2.165, 7.012], [-3.354, 2.165, 7.012], [-21.35, 2.165, 7.012]]}}], "notes_on_the_results": {"known_limit": "A grown sheet's large moiré, with its tightly and loosely bound regions, isn't represented. Free h-BN's calculated conduction edge lies at Γ and near the vacuum level, so it is probably a diffuse state outside the sheet, which a contact would move. It was shifted rigidly all the same. The barrier to the sheet's own band at K is about 0.5 eV higher. ", "notes": ["in the first cell, a second start, pressed to 2.2 Å from the contact, found no lower minimum close to it", "in the second cell, a second start, pressed to 2.2 Å from the contact, found no lower minimum close to it"]}, "run_times": ["starting structure from the learned potential PET-MAD, 2 runs (76 to 86 atoms): 50 to 54 s each on 16 vCPUs (AMD EPYC).", "r²SCAN+rVV10 relaxation in our DFT code, 5 runs (76 to 86 atoms): 302 to 4,267 s each on 16 vCPUs (AMD EPYC, Intel Xeon).", "r²SCAN+rVV10 single point in our DFT code, 2 runs (76 to 86 atoms): 98 to 100 s each on 60 vCPUs (AMD EPYC).", "r²SCAN+rVV10 single points on the whole and its two parts in our DFT code, 2 runs (76 to 86 atoms): 216 to 316 s each on 16 vCPUs (AMD EPYC, Intel Xeon)."]}